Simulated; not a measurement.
{"formula": "TaFeB4", "space_group": "P6/mmm", "property": "magnetocrystalline anisotropy and orbital moments", "method": {"name": "r²SCAN with spin–orbit coupling, in the projected form, by second variation, summed by tetrahedra", "program": "dft", "known_error": "On 20 ferromagnetic metals in our tests, given their measured structures and orders, it had the measured easy direction for 16 and the anisotropy constant within a factor of two for 10, but another order can reverse its sign. r²SCAN has no unique form for spins that can tilt. On 60 random magnets with small cells, in the DFT code but with smearing, older PAW data and coarser k-meshes, the spin–orbit part in its multicollinear form, which we trust less, differed from the projected form's by a median of 21%, and had the other sign for 6. In the projected form, second variation came within 10% of self-consistent runs for 56 of the 58 of those that had both."}, "notes": ["These values belong to the calculated collinear order, which may well not be the real one, and another order would have others.", "The anisotropy is for 0 K, and includes the dipolar energy. We haven't tested the orbital moments against measurements.", "The remaining notes are on the crystal's structure and ground state.", "r²SCAN puts the magnetic metals Cr, Fe and Co too low in energy beside many of their compounds, so one that has been made can seem unstable, most of all where that element is among its competing phases.", "r²SCAN can give a metal moments that are too large, or that the real one lacks, and can choose the wrong order."], "caution": "Some of these results are doubtful; see the notes after them.", "values": {"anisotropy_constant_MJ_per_m3": 0.39, "anisotropy_energy_meV_per_magnetic_atom": 0.13, "easy_axis": "a", "hard_axis": "[120]", "direction_is_clear_of_the_k_point_error": true, "orbital_moments_μB": {"spins along a": {"Fe": 0.031}, "spins along c": {"Fe": 0.055}}}, "structure": {"cell": {"a": 3.04, "c": 6.41}, "sites": [["Ta", "1a", 0, 0, 0], ["Fe", "1b", 0, 0, 0.5], ["B", "4h", "1/3", "2/3", 0.2613]], "relaxed_in": "r²SCAN", "starting_structure": "a calculated one from the Open Quantum Materials Database"}, "ground_state": {"method": "r²SCAN", "program": "dft", "energy_above_hull_meV_per_atom": 133, "magnetic_order": "antiferromagnetic"}, "notes_on_the_results": {"notes": ["In the calculated order, spins are opposed in 2/3 of the Fe–Fe pairs at 3.04 Å. The real crystal's pattern can be another.", "Spin–orbit coupling is added to the collinear state by second variation. In r²SCAN the spin moments within atomic spheres are Fe ±2.77 μB.", "The easiest direction is a. Spins along c cost 0.126 meV per magnetic atom more, and along [120], the hardest, 0.674. The barrier between the first two is K = 0.394 MJ/m³, to within about 0.044 from the k-points and how they are summed. The order has less symmetry than the crystal, and this is for the domain whose spins are reversed by the shortest step along [110] and kept by that along a.", "In meV per magnetic atom, the energy along c less that along a is made of +0.098 from spin–orbit coupling in second variation with smearing, +0.011 from removing the smearing and +0.018 from the dipolar fields between the atoms (without a sample's shape). Half the change in each element's spin–orbit energy is Ta +0.595, Fe −0.455, B +0.002. That splits what two elements cause together equally between them, and would add up to the first part if second order were exact.", "Orbital moments are means over a site's atoms, projected on orthogonalised (Löwdin) atomic orbitals, in second variation, and positive where parallel to the atom's spin.", "The elements' parts nearly cancel, so second variation may be far off a self-consistent result.", "The dipolar part is summed over the spin density of the run without spin–orbit coupling. It leaves out each atom's field on itself, taking an atom to be all the points that lie nearest to it.", "In its projected form, r²SCAN sees the spin density only along the direction that is being tested, so a tilt of the spins away from that direction has no exchange field.", "The finest k-mesh has 3,072 points. The directions' energies are summed on it by tetrahedra, which have no smearing but converge more slowly with the k-mesh. The density, the spin and orbital moments and the elements' shares have a Gaussian smearing of 0.1 eV. The PAW data and the cutoff, of 561 eV, are the defaults of the DFT code.", "The remaining notes are on the crystal's structure and ground state.", "In its magnetic order, a distortion strains the crystal by up to 0.2%, which is averaged out in the structure that is given."]}, "run_times": {"this_property": ["r²SCAN single point (12 atoms, 384 k-points, spin-polarised): 26 s on 4 vCPUs (Intel Xeon).", "NumPy and SciPy, dipolar sum over the spin density: 7 s on 4 vCPUs (Intel Xeon).", "r²SCAN single point with force-theorem magnetic anisotropy, continued from the converged state, 2 runs (12 atoms, 384 k-points, spin-polarised): 79 s and 4.8 min (3,072-point k-mesh for the non-self-consistent bands) on 4 vCPUs (Intel Xeon).", "Together these used 27 vCPU-minutes."]}}